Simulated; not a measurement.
{"formula": "GdFeO3", "space_group": "Pnma", "property": "the optical frequencies, with the atoms that move in each", "method": {"name": "lattice dynamics at Γ, starting from the crystal as relaxed in LAK", "program": "VASP 6.6.1", "run_in": "LAK", "as_run": ["VASP calculated the vibrations at Γ from displacements in LAK, for the relaxed crystal, in its magnetic order and averaged over that order's domains."], "in_general": "The harmonic frequencies at the zone centre of the primitive cell are calculated in the ground state's own method and magnetic order, for a metal or an insulator. They leave out the longitudinal shift, anharmonicity and the rest of the zone, so they can't show that a crystal is stable. Against 15 or more crystals' measurements, r²SCAN's and HSE06's highest frequency was typically 2 or 3% off, more if soft. Our DFT code gives the force constants, or VASP the forces on displaced atoms, from which our own scripts take them. The scripts impose the crystal's symmetry and the acoustic sum rule, and find the modes."}, "notes": ["VASP calculated the vibrations at Γ from displacements in LAK, for the relaxed crystal, in its magnetic order and averaged over that order's domains."], "structure": {"cell": {"a": 5.669, "b": 7.731, "c": 5.39}, "sites": [["Gd", "4c", 0.0639, 0.25, 0.4842], ["Fe", "4a", 0, 0, 0], ["O", "4c", 0.4654, 0.25, 0.6028], ["O", "8d", 0.1982, 0.5533, 0.6969]], "relaxed_in": "LAK", "starting_structure": "a measured one from the Crystallography Open Database"}, "values": {"lowest_optical_vibration_at_Γ_in_cm⁻¹": 81, "highest_vibration_at_Γ_without_the_longitudinal_shift_in_cm⁻¹": 630}, "notes_on_the_results": {"notes": ["Optical vibrations at Γ in cm⁻¹, each with the element that has the largest share of its kinetic energy: 81 (86% Gd), 96 (80% Gd), 104 (78% Gd), 107 (98% Gd), 108 (98% Gd), 126 (97% Gd), 136 (91% Gd), 149 (89% Gd), 153 (36% O), 155 (99% Gd), 160 (76% Fe), 161 (62% Fe), 170 (36% Gd), 184 (57% Fe), 190 (95% Fe), 224 (59% O), 228 (62% Fe), 233 (59% O), 240 (95% O), 247 (90% O), 252 (71% Fe), 275 (62% Fe), 283 (58% O), 287 (99% O), 289 (57% Fe), 295 (87% Fe), 296 (76% Fe), 316 (97% O), 316 (87% O), 319 (72% O), 325 (100% O), 330 (58% O), 334 (84% O), 337 (61% Fe), 338 (97% O), 344 (99% O), 377 (82% O), 382 (99% O), 390 (99% O), 392 (99% O), 396 (100% O), 408 (85% O), 451 (100% O), 468 (99% O), 470 (100% O), 472 (96% O), 476 (99% O), 483 (98% O), 503 (98% O), 504 (98% O), 520 (98% O), 525 (100% O), 525 (83% O), 530 (98% O), 587 (98% O), 599 (100% O), 630 (100% O). In a polar crystal these are the transverse frequencies.", "Each element's frequency in cm⁻¹, if one of its atoms moved in every primitive cell, all in step, with the other atoms held, as a root mean square over sites and directions: Gd 142, Fe 255 and O 410. The root mean square of all the frequencies at Γ, with the three acoustic ones as zero, is 343 cm⁻¹."]}, "run_times": {"this_calculation": ["VASP, LAK forces in one displaced cell for Γ phonons, 30 runs (20 atoms, 72 k-points, spin-polarised): 32 to 67 min each on 16 vCPUs, summing to 24 h."]}}